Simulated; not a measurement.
{"formula": "YScO3", "space_group": "Imma", "property": "elastic stiffness", "method": {"name": "r²SCAN, from the stresses under strains of about 1% with the atoms relaxed, at 0 K", "program": "dft", "known_error": "In our tests of r²SCAN on semiconductors and insulators without moments, the bulk modulus was typically 6% from the measured one (167 crystals), and the shear modulus 4%, mostly too high (57)."}, "notes": ["The constants are the independent ones, in Voigt's notation, with x along a and y in the plane of a and b.", "The first three moduli are a polycrystal's, as Hill's means of Reuss's and Voigt's bounds, and they give the sound speeds and the Debye temperature. The hydrostatic bulk modulus is a single crystal's, in the limit of zero pressure. The minimum conductivity is Cahill's estimate of what vibrations alone would carry in the same solid fully disordered, at high temperature, and isn't the crystal's.", "An elastically stable crystal can still have unstable vibrations.", "The remaining notes are on the crystal's structure and ground state.", "The gap in r²SCAN is typically 20 to 30% too narrow, by our tests."], "caution": "The crystal's structure or ground state is in some doubt; see the notes after the results.", "structure": {"cell": {"a": 5.605, "b": 8.101, "c": 5.509}, "sites": [["Y", "4e", 0, 0.25, 0.4657], ["Sc", "4a", 0, 0, 0], ["O", "4e", 0, 0.25, 0.8648], ["O", "8g", 0.25, 0.0775, 0.25]], "relaxed_in": "r²SCAN", "starting_structure": "a calculated one from the Alexandria database"}, "values": {"bulk_modulus_GPa": 167, "shear_modulus_GPa": 76.8, "young_modulus_GPa": 200, "poisson_ratio": 0.3, "elastically_stable": true, "elastic_constants_GPa": {"C11": 279, "C12": 80.6, "C13": 123, "C22": 242, "C23": 129, "C33": 362, "C44": 84.3, "C55": 47.9, "C66": 82.2}, "density_g_per_cm3": 4.83, "hydrostatic_bulk_modulus_GPa": 163, "bulk_modulus_bounds_GPa": [163, 172], "shear_modulus_bounds_GPa": [74.1, 79.5], "universal_anisotropy_index": 0.42, "bulk_over_shear_modulus": 2.18, "young_moduli_along_x_y_z_GPa": [230, 190, 268], "linear_compressibilities_along_x_y_z_per_TPa": [2.35, 2.85, 0.95], "longitudinal_sound_speed_km_per_s": 7.47, "transverse_sound_speed_km_per_s": 3.99, "mean_sound_speed_km_per_s": 4.46, "debye_temperature_K": 571, "minimum_lattice_thermal_conductivity_W_per_m_K": 1.6}, "measured": ["Measured on YScO3 (perovskite, Pnma): density 4.931 g/cm³ (from unit-cell volume)."], "ground_state": {"method": "r²SCAN", "program": "dft", "energy_above_hull_meV_per_atom": 83, "magnetic_order": "none"}, "notes_on_the_results": {"notes": ["The remaining notes are on the crystal's structure and ground state.", "Another structure of this formula, one from the Materials Project in space group Pnma, lies 67 meV per atom below the crystal."]}, "run_times": {"this_property": ["r²SCAN relaxation in a fixed cell for the elastic constants, 6 runs (10 atoms, 144 k-points, 4 steps): 7 to 16 s each on 16 vCPUs (AMD EPYC), summing to 61 s.", "r²SCAN relaxation in a fixed cell for the elastic constants (10 atoms, 144 k-points, 2 steps): 10 s on 4 vCPUs (AMD EPYC).", "Together these used 17 vCPU-minutes."]}}